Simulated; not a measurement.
{"formula": "VP2O7", "space_group": "P2_1", "property": "surface energy and band edges", "of": {"face": "(0 0 1)", "termination": "O (out of PO2), with PO (out of PO2) at 1.23 Å and O at 1.72 Å beneath it as cut"}, "method": {"name": "r²SCAN+U (U = 1 eV on V) on a slab, with HSE06 for the band edges that are marked so", "program": "dft", "known_error": "Magnets with a gap are untested, and on ten faces of other crystals ionisation energies were on average 0.8 eV too low in r²SCAN and 0.4 eV off in HSE06, and up to 1.7 and 1.1 too low. No slab in those tests had a U."}, "notes": ["Those differ slightly, which adds to the error of any difference between the runs, and can by itself fail a check.", "The slab was started in the crystal's magnetic order, and no other was tried at the face.", "The band edges are the crystal's own, and leave out the face's states in the gap.", "The moments are sizes, for each element's outermost atoms, however deep those lie. Each is within a sphere whose radius is about 0.4 of its atom's shortest bond, so a change in that bond at the face changes the value by that alone.", "The cut isn't flat, but goes round some atoms.", "The cut breaks 5.3 V–O (1.94 Å) bonds per nm², for the two new faces together.", "In the slab's middle, the orbitals that have a U started from the crystal's own filling. Near its faces they went on from a thinner slab's, which had started from that too. The free atoms were slightly shaken. The outer ions' other fillings weren't searched, and one may lie lower.", "The slab is bare and stoichiometric. A learned potential (PET-OMat) chose its cut and starting positions, from which r²SCAN+U relaxed it, with its middle held. A reconstruction may have been missed.", "The remaining notes are on the crystal's structure and ground state.", "r²SCAN+U can choose the wrong magnetic order, or give one to a crystal that really has none.", "A U can give moments to a compound with one d electron that really has none, as it does the metal SrVO₃, and VO₂, whose ions really pair."], "caution": "Some of these results are doubtful; see the notes after them.", "structure": {"cell": {"a": 4.803, "b": 7.908, "c": 6.891, "beta": 105.98}, "sites": [["V", "2a", 0.2122, 0, 0.2263], ["P", "2a", 0.2335, 0.2689, 0.602], ["P", "2a", 0.3927, 0.6822, 0.0094], ["O", "2a", 0.0294, 0.8251, 0.3296], ["O", "2a", 0.1358, 0.1669, 0.4111], ["O", "2a", 0.1559, 0.5511, 0.9634], ["O", "2a", 0.2799, 0.8604, 0.0145], ["O", "2a", 0.4111, 0.1391, 0.7687], ["O", "2a", 0.4117, 0.1721, 0.1317], ["O", "2a", 0.4257, 0.4189, 0.5903]], "relaxed_in": "r²SCAN+U (U = 1 eV on V)", "starting_structure": "a measured one from the Crystallography Open Database", "slab": {"atoms": 60, "thickness_A": 19.9, "surface_cell": {"a": 4.8, "b": 7.91, "gamma": 90.0}}}, "values": {"surface_energy_J_per_m2": 0.72, "ionisation_energy_eV": 8.96, "electron_affinity_eV": 7.85, "ionisation_energy_hse06_eV": 10.32, "electron_affinity_hse06_eV": 7.53, "gap_at_face_eV": 0.95, "filled_surface_states_above_valence_top_eV": 0.17, "tensile_surface_stress_averaged_over_directions_N_per_m": -0.3, "outer_atoms_move_out_from_slab_middle_A": {"O": 0.08}, "moment_within_spheres_of_topmost_atoms_μB": {"V": 0.8}, "their_moment_within_spheres_in_the_crystal_μB": {"V": 0.82}}, "ground_state": {"method": "r²SCAN+U", "program": "dft", "energy_above_hull_meV_per_atom": 0, "magnetic_order": "ferromagnetic", "kind_of_order_is_decided_in_this_method": false}, "notes_on_the_results": {"notes": ["In HSE06 the crystal and the slab may have their open shells in different states, so its band edges are less sure.", "The remaining notes are on the crystal's structure and ground state.", "The magnetic order is undecided, since the lowest states are too close to rank with confidence.", "The gap depends on the order: in r²SCAN+U and on the same k-points, another state, with opposed spins and no net moment, has a gap that is 0.26 eV wider."]}, "run_times": {"this_property": ["The learned potential PET-OMat, first guess at the structure, which DFT may not use (20 atoms): 10 s on 4 vCPUs (Intel Xeon).", "The learned potential PET-OMat, screening and relaxations of candidate slabs, 4 runs (at most 96 atoms): from 1.9 min (1 face) to 9.1 min (13 faces) on 16 vCPUs, summing to 15 min.", "r²SCAN+U relaxation in a fixed cell, 11 runs (spin-polarised): from 27 s (20 atoms, 54 k-points, 7 steps) to 8.4 min (100 atoms, 12 k-points, cell with vacuum, 8 steps) on 16 vCPUs (AMD EPYC), summing to 31 min.", "r²SCAN+U single point, 15 runs (spin-polarised): from 9 s (20 atoms, 54 k-points) to 3.7 min (100 atoms, 16 k-points, cell with vacuum) on 16 vCPUs (AMD EPYC), summing to 18 min.", "r²SCAN+U single point (20 atoms, 50 k-points, spin-polarised): 35 s on 4 vCPUs (AMD EPYC).", "r²SCAN+U single point (80 atoms, 72 k-points, spin-polarised, cell with vacuum): 12 min on 32 vCPUs (AMD EPYC).", "r²SCAN+U single point with band energies, 3 runs (spin-polarised, cell with vacuum): from 3.8 min (100 atoms, 9 k-points, bands at 20 k-points) to 6.8 min (100 atoms, 16 k-points, bands at 20 k-points) on 16 vCPUs (AMD EPYC), summing to 15 min.", "r²SCAN+U single point with band energies (20 atoms, 36 k-points, bands at 1 k-point, spin-polarised): 21 s on 4 vCPUs (AMD EPYC).", "HSE06 single point with band energies (20 atoms, 36 k-points, bands at 1 k-point, spin-polarised): 93 s on 16 vCPUs (AMD EPYC).", "HSE06 single point, 3 runs (spin-polarised, cell with vacuum): from 75 min (60 atoms, 4 k-points) to 2.8 h (60 atoms, 9 k-points) on 16 vCPUs (AMD EPYC), summing to 5.7 h.", "r²SCAN+U single point, with its SCF unconverged (80 atoms, 10 k-points, spin-polarised, cell with vacuum): 14 min on 16 vCPUs (AMD EPYC).", "r²SCAN+U single point (80 atoms, 10 k-points, spin-polarised, cell with vacuum): 27 min on 32 vCPUs (AMD EPYC).", "Together these used 137 vCPU-hours.", "These runs were for 4 cuts of its faces together."]}}